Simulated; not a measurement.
{"formula": "Y2InNpO8", "space_group": "Cmmm", "property": "electric field gradients and quadrupole couplings", "method": {"name": "r²SCAN", "program": "dft", "known_error": "In our tests on 74 crystals, 83 quadrupole couplings of various elements lay typically 10% from the measured ones, and within 25% four times in five, though small ones can be far off."}, "notes": ["The gradients are for atoms at rest. Vzz is the tensor's principal value of largest size. A coupling is the size of eQVzz/h, for the isotope's tabulated quadrupole moment Q (Stone, IAEA, INDC(NDS)-0833, 2021). A site's number counts its element's sites in the structure's order. The gradients are calculated with harder PAW data than usual, which can change the gradients at elements other than Np by about a tenth.", "Spin–orbit coupling is left out, which can move the gradients at and beside In and Np. In our tests it moved some heavy elements' by next to nothing, and Bi's in Bi₂Se₃ by over half.", "The remaining notes are on the crystal's structure and ground state.", "Where empty 5f levels set the gap, that in r²SCAN can be far narrower than a hybrid functional's, and we haven't tested it against measurement.", "With spin–orbit coupling a gap in r²SCAN is usually too narrow, so it needn't be nearer the real one than the gap without."], "caution": "Some of these results are doubtful; see the notes after them.", "structure": {"cell": {"a": 6.875, "b": 7.202, "c": 6.939}, "sites": [["Y", "4k", 0, 0, 0.2411], ["In", "2b", 0.5, 0, 0], ["Np", "2c", 0.5, 0, 0.5], ["O", "4g", 0.2053, 0, 0], ["O", "4h", 0.2101, 0, 0.5], ["O", "8n", 0, 0.3162, 0.2778]], "relaxed_in": "r²SCAN", "starting_structure": "a calculated one from the Alexandria database"}, "values": {"sites": {"Y": {"Vzz_1e21_V_per_m2": -6.5, "asymmetry": 0.14}, "In": {"Vzz_1e21_V_per_m2": -28.7, "asymmetry": 0.41, "isotope": "115In", "quadrupole_coupling_size_MHz": 535, "highest_NQR_line_MHz": 88.0}, "Np": {"Vzz_1e21_V_per_m2": 33.1, "asymmetry": 0.86, "Vzz_axis": "along b"}, "O1": {"Vzz_1e21_V_per_m2": 6.87, "asymmetry": 0.27, "isotope": "17O", "quadrupole_coupling_size_MHz": 4.25, "highest_NQR_line_MHz": 1.26}, "O2": {"Vzz_1e21_V_per_m2": 3.87, "asymmetry": 0.18, "isotope": "17O", "quadrupole_coupling_size_MHz": 2.4, "highest_NQR_line_MHz": 0.715}, "O3": {"Vzz_1e21_V_per_m2": 3.51, "asymmetry": 0.8, "isotope": "17O", "quadrupole_coupling_size_MHz": 2.17, "highest_NQR_line_MHz": 0.593}}}, "ground_state": {"method": "r²SCAN", "program": "dft", "energy_above_hull_meV_per_atom": 93, "magnetic_order": "none"}, "notes_on_the_results": {"notes": ["Where the asymmetry is near 1, Vzz's sign and axis say little."]}, "run_times": {"this_property": ["r²SCAN single point with electric field gradients (12 atoms, 216 k-points, 800 eV cutoff): 65 s on 4 vCPUs (Intel Xeon)."]}}